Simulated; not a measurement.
{"formula": "Ti2MoSn", "space_group": "P4/mmm", "property": "orbital make-up of the electronic states", "method": {"name": "r²SCAN, with Löwdin's projections of the states", "program": "our DFT code", "known_error": "In our tests on 61 crystals, our DFT code and VASP agreed within 0.05 eV on a centre and 1 point on a share nine times in ten, but another choice of orbitals often changes a share by 10 to 60% of itself, and typically moves a centre by 0.1 eV, or by 0.3 for an early metal's d and 0.7 for a metal's p."}, "notes": ["Our DFT code projects the states on free atoms' orbitals, made orthogonal by Löwdin's method, and our own script averages over energy, so counts and shares are approximate.", "A shell's centre is the mean energy of the middle 80% of its filled states, over all its element's atoms, and its marks are the means around their 10% and 90% points. Its count includes its share of the bonds, so a formally empty shell has one too.", "Energies are from the Fermi level, and states are counted down to −17 eV. A shell may have gaps between its marks, so its centre is a mean and needn't be a level. Weight in a distant band can pull a mark far out, and the centre too.", "Densities of states are of both spins, and are converged to about 5%, except beside narrow peaks and in dips. Those at the Fermi level are averaged over about 0.1 eV, so beside a steep edge they take in its tail.", "The rest of the states lies in shells that aren't named, such as most elements' outer s, or in no orbital, as between the atoms. Most metals' empty p shells aren't projected on, so their neighbours' counts and shares take in part of that weight.", "These states are calculated without spin–orbit coupling, which would split Sn 5p."], "structure": {"cell": {"a": 3.357, "c": 6.122}, "sites": [["Ti", "2g", 0, 0, 0.2269], ["Mo", "1c", 0.5, 0.5, 0], ["Sn", "1d", 0.5, 0.5, 0.5]], "relaxed_in": "r²SCAN", "starting_structure": "a calculated one from the Open Quantum Materials Database"}, "values": {"filled_shells": {"Ti 3d": {"electrons_per_atom": 2.9, "centre_eV": -1.81, "lower_mark_eV": -3.9, "upper_mark_eV": -0.5}, "Mo 4d": {"electrons_per_atom": 5.5, "centre_eV": -1.99, "lower_mark_eV": -3.5, "upper_mark_eV": -0.9}, "Sn 5s": {"electrons_per_atom": 1.3, "centre_eV": -8.42, "lower_mark_eV": -10.2, "upper_mark_eV": -4.6}, "Sn 5p": {"electrons_per_atom": 3.1, "centre_eV": -3.48, "lower_mark_eV": -6.4, "upper_mark_eV": -1.2}}, "states_at_the_fermi_level_per_eV_per_atom": 0.56, "mean_states_per_eV_per_atom_in_ranges_from_the_fermi_level": {"−1.5 to 0 eV": 0.84, "−0.3 to 0 eV": 0.5, "0 to 0.3 eV": 0.7, "0 to 1.5 eV": 0.96}, "shares_at_the_fermi_level_percent": {"Ti 3d": 75, "Mo 4d": 12, "Sn 5p": 5, "the rest": 7}, "states_at_the_fermi_level_per_eV_per_atom_of_its_element": {"Ti 3d": 0.85, "Mo 4d": 0.28, "Sn 5s": 0.008, "Sn 5p": 0.12}}, "ground_state": {"method": "r²SCAN", "program": "our DFT code", "energy_above_hull_meV_per_atom": 36, "magnetic_order": "none"}, "notes_on_the_results": {"notes": ["Within 1.5 eV of the Fermi level the density of states, per eV and atom and averaged over about 0.1 eV, is highest (1.63) at +1.25 eV. Within 1.5 eV of the Fermi level it is lowest (0.44) at −0.35 eV.", "The remaining notes are on the crystal's structure and ground state.", "The crystal lies 36 meV per atom above another structure of this formula, one built by analogy with a form of Ti₂NbSn, in space group Cmcm."]}, "run_times": {"this_property": ["Our DFT code, r²SCAN single point with density of states (4 atoms, 726 k-points, 4,400-point k-mesh for the density of states): 24 s on 4 vCPUs (AMD EPYC)."]}}